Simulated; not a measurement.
{"formula": "GdInPo2", "space_group": "R-3m", "property": "effective masses", "method": {"name": "r²SCAN+rVV10 without spin–orbit coupling or phonons, as the bare bands' conductivity masses, averaged over each edge's carriers at 300 K", "program": "The DFT code and BoltzTraP2 26.3.1", "known_error": "We have no test on magnets, whose masses depend strongly on the functional."}, "notes": ["A carrier's mass is the harmonic mean over directions.", "The distance to the next band is the least at one k-point, among the states within 0.1 eV of the edge.", "The masses are averaged over magnetic domains.", "The moments are held in their order, which a real crystal may have lost at 300 K. Another order, even of nearly the same energy, can halve or double a heavy mass.", "The remaining notes are on the crystal's structure and ground state.", "Nearly all the compounds of Po from which the hull is built are copies of like elements' compounds, so a missing competing phase is likelier than usual.", "Without spin–orbit coupling, the gap in r²SCAN+rVV10 of a compound of Pb, Bi or Po can be far wider than the real one, as it is in PbTe and Bi₂Te₃.", "With spin–orbit coupling a gap in r²SCAN+rVV10 is usually too narrow, so it needn't be nearer the real one than the gap without.", "r²SCAN+rVV10 can choose the wrong magnetic order, or give one to a crystal that really has none."], "caution": "Some of these results are doubtful; see the notes after them.", "values": {"electron_mass_mₑ": 0.63, "electron_masses_by_direction_mₑ": {"in the ab plane": 0.44, "along c": 3.6}, "electron_density_of_states_mass_mₑ": 1.6, "effective_density_of_conduction_states_at_300_K_per_cm3": 5.3e+19, "distance_to_the_next_conduction_band_of_its_spin_eV": 0.09, "hole_mass_mₑ": 0.21, "hole_masses_by_direction_mₑ": {"in the ab plane": 0.28, "along c": 0.14}, "hole_density_of_states_mass_mₑ": 0.22, "effective_density_of_valence_states_at_300_K_per_cm3": 2.6e+18, "distance_to_the_next_valence_band_of_its_spin_eV": 1.24}, "structure": {"cell": {"a": 4.502, "c": 24.476}, "sites": [["Gd", "3a", 0, 0, 0], ["In", "3b", 0, 0, 0.5], ["Po", "6c", 0, 0, 0.2574]], "relaxed_in": "r²SCAN+rVV10", "starting_structure": "a guess, made by putting other elements into another crystal's structure, with its cell estimated from like compounds, by learned potentials and a fit to DFT's volumes"}, "ground_state": {"method": "r²SCAN+rVV10", "program": "dft", "energy_above_hull_meV_per_atom": 21, "magnetic_order": "antiferromagnetic"}, "notes_on_the_results": {"notes": ["Spin–orbit coupling, which is left out, takes much of r²SCAN+rVV10's gap, so the real masses may be far from these, and even several times lighter.", "The magnetic cell is twice as large as the crystal's primitive cell. That folds the bands, so the next band can be the same one, brought from another wavevector."]}, "run_times": {"this_property": ["r²SCAN+rVV10 single point with band energies, 6 runs (8 atoms, 968 k-points, spin-polarised): from 73 s (bands at 252 k-points) to 4.8 min (bands at 320 k-points) on 16 vCPUs, summing to 17 min.", "BoltzTraP2, band interpolation and Boltzmann transport (8 atoms, 20 bands, 639 irreducible k-points): 48 s on 4 vCPUs (AMD EPYC).", "Together these used 4.6 vCPU-hours."]}}